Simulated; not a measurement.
{"formula": "Nb2Ru3In2", "space_group": "R-3m", "property": "electric field gradients and quadrupole couplings", "method": {"name": "r²SCAN", "program": "dft", "known_error": "In our tests on 74 crystals, 83 quadrupole couplings of various elements lay typically 10% from the measured ones, and within 25% four times in five, though small ones can be far off."}, "notes": ["The gradients are for atoms at rest. Vzz is the tensor's principal value of largest size. A coupling is the size of eQVzz/h, for the isotope's tabulated quadrupole moment Q (Stone, IAEA, INDC(NDS)-0833, 2021). A site's number counts its element's sites in the structure's order.", "Spin–orbit coupling is left out, which can move the gradients at and beside In. In our tests it moved some heavy elements' by next to nothing, and Bi's in Bi₂Se₃ by over half."], "caution": "Some of these results are doubtful; see the notes after them.", "values": {"sites": {"Nb": {"Vzz_1e21_V_per_m2": 9.44, "asymmetry": 0.0, "isotope": "93Nb", "quadrupole_coupling_size_MHz": 73.1, "highest_NQR_line_MHz": 12.2}, "Ru1": {"Vzz_1e21_V_per_m2": 1.3, "asymmetry": 0.0, "isotope": "101Ru", "quadrupole_coupling_size_MHz": 14.5, "highest_NQR_line_MHz": 4.34}, "Ru2": {"Vzz_1e21_V_per_m2": 5.31, "asymmetry": 0.0, "isotope": "101Ru", "quadrupole_coupling_size_MHz": 59.0, "highest_NQR_line_MHz": 17.7}, "In": {"Vzz_1e21_V_per_m2": -6.71, "asymmetry": 0.0, "Vzz_axis": "along c (towards a neighbouring Ru)", "isotope": "115In", "quadrupole_coupling_size_MHz": 125, "highest_NQR_line_MHz": 20.9}}}, "structure": {"cell": {"a": 4.465, "c": 21.676}, "sites": [["Nb", "6c", 0, 0, 0.3795], ["Ru", "3a", 0, 0, 0], ["Ru", "6c", 0, 0, 0.2618], ["In", "6c", 0, 0, 0.1298]], "relaxed_in": "r²SCAN", "starting_structure": "a calculated one from the Alexandria database"}, "ground_state": {"method": "r²SCAN", "program": "dft", "energy_above_hull_meV_per_atom": 56, "magnetic_order": "none"}, "notes_on_the_results": {"notes": ["By Löwdin's projections, In's p orbital along the axis of Vzz holds 0.79 electrons, and the two across it 0.72 each on average. These counts move charge from anions to cations, so they compare only between sites with like neighbours, and to about 0.03 electron. In our tests an imbalance of under 0.2 electron followed the gradient poorly.", "At Nb, Ru1 and Ru2, a coarser mesh of k-points may change the gradient by up to a quarter, or by 0.04 × 10²¹ V/m² where it is small."]}, "run_times": {"this_property": ["r²SCAN single point with electric field gradients (7 atoms, 4,000 k-points): 18 s on 16 vCPUs (AMD EPYC).", "r²SCAN single point with electric field gradients (7 atoms, 1,372 k-points): 20 s on 4 vCPUs (AMD EPYC).", "r²SCAN single point (7 atoms, 864 k-points): 20 s on 4 vCPUs (AMD EPYC).", "Together these used 7.5 vCPU-minutes."]}}